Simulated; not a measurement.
{"formula": "C8H8N2Na2O14U", "space_group": "P-1", "property": "band gap", "method": {"name": "HSE06, without phonons or spin–orbit coupling, but for the values that name the coupling", "program": "dft", "known_error": ""}, "values": {"band_gap_eV": 3.65, "gap_type": "direct", "valence_top_at": "Γ", "conduction_bottom_at": "Γ", "least_direct_gap_eV": 3.65, "band_gap_with_spin_orbit_eV": 3.55}, "structure": {"cell": {"a": 5.741, "b": 6.543, "c": 10.193, "alpha": 75.93, "beta": 84.11, "gamma": 80.78}, "sites": [["Na", "2i", 0.2155, 0.1518, 0.5052], ["U", "1a", 0, 0, 0], ["C", "2i", 0.1119, 0.503, 0.1999], ["C", "2i", 0.3311, 0.4986, 0.1034], ["C", "2i", 0.3818, 0.8206, 0.7608], ["C", "2i", 0.4624, 0.6494, 0.883], ["O", "2i", 0.0404, 0.3316, 0.8377], ["O", "2i", 0.0832, 0.3545, 0.2967], ["O", "2i", 0.1673, 0.8769, 0.3922], ["O", "2i", 0.2373, 0.972, 0.7927], ["O", "2i", 0.2341, 0.0485, 0.0852], ["O", "2i", 0.3922, 0.3687, 0.6237], ["O", "2i", 0.4435, 0.8052, 0.6435], ["N", "2i", 0.3031, 0.645, 0.9878], ["H", "2i", 0.1483, 0.9622, 0.3013], ["H", "2i", 0.2833, 0.3369, 0.704], ["H", "2i", 0.3178, 0.7844, 0.3857], ["H", "2i", 0.3985, 0.5199, 0.6096]], "relaxed_in": "r²SCAN+U (U = 1 eV on uranium)", "starting_structure": "a measured one from the Crystallography Open Database"}, "ground_state": {"method": "r²SCAN+U", "program": "dft", "energy_above_hull_meV_per_atom": 121, "band_gap_eV": 2.29, "band_gap_with_spin_orbit_eV": 2.19, "magnetic_order": "none"}, "notes_on_the_results": {"notes": ["A uranyl group also absorbs light from about 2.5 eV (Skrodzki et al., 2018, Sci. Rep. 8, 11629), by an excitation within the group, which a band gap leaves out.", "The gap with spin–orbit coupling is HSE06's, less the 0.10 eV that the coupling takes from the gap in r²SCAN on this structure."]}, "run_times": {"this_property": ["HSE06 single point with band energies (35 atoms, 32 k-points, bands at 5 k-points): 7.2 min on 16 vCPUs (AMD EPYC).", "r²SCAN single point, 2 runs (35 atoms): 9 s (32 k-points) and 16 s (108 k-points) on 16 vCPUs (AMD EPYC).", "r²SCAN single point with band energies, 2 runs (35 atoms, 32 k-points): 7 s (bands at 30 k-points) and 17 s (bands at 116 k-points) on 16 vCPUs (AMD EPYC).", "r²SCAN+SOC single point with band energies (35 atoms, 32 k-points, with a search for the band edges over many further k-points): 30 s on 16 vCPUs (AMD EPYC).", "Together these used 2.3 vCPU-hours.", "Of these, the runs added for a hybrid functional (methods run: HSE06) used 1.9 vCPU-hours.", "Of these, the runs added for a study of the band edges with spin–orbit coupling (methods run: r²SCAN, r²SCAN+SOC) used 21 vCPU-minutes.", "A calculation may also rest on runs that weren't added for it."]}}